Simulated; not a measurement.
{"formula": "LaB2O4Cl", "space_group": "P-1", "property": "band gap under pressure", "method": {"name": "r²SCAN, from cells of slightly less and more volume with the shape and atoms relaxed, at 0 K", "program": "dft", "known_error": "In our tests of r²SCAN on nine mostly stiff crystals without moments, the gap's dE/d ln V was on average 1.0 eV from the measured one and its dE/dP 7 meV per GPa, though a soft crystal's error per GPa can be many times that."}, "notes": ["The remaining notes are on the crystal's structure and ground state.", "The gap in r²SCAN is typically 20 to 30% too narrow, by our tests."], "structure": {"cell": {"a": 4.238, "b": 6.629, "c": 8.203, "alpha": 82.04, "beta": 89.29, "gamma": 72.12}, "sites": [["La", "2i", 0.2137, 0.0321, 0.2219], ["B", "2i", 0.1662, 0.3502, 0.8539], ["B", "2i", 0.4368, 0.4378, 0.1919], ["O", "2i", 0.0992, 0.4649, 0.1756], ["O", "2i", 0.1617, 0.1547, 0.9201], ["O", "2i", 0.366, 0.7626, 0.7926], ["O", "2i", 0.4773, 0.3752, 0.8199], ["Cl", "2i", 0.1479, 0.2028, 0.543]], "relaxed_in": "r²SCAN", "starting_structure": "a measured one from the Crystallography Open Database"}, "values": {"gap_slope_with_pressure_meV_per_GPa": 88.9, "gap_slope_with_log_volume_eV": -6.43, "least_direct_gap_slope_with_log_volume_eV": -6.32, "hydrostatic_bulk_modulus_GPa": 72.4}, "ground_state": {"method": "r²SCAN", "program": "dft", "energy_above_hull_meV_per_atom": 0, "band_gap_eV": 4.97, "magnetic_order": "none"}, "notes_on_the_results": {"notes": ["With 2% less and more volume (steps of 0.02 in ln V), and the shape and atoms relaxed, the pressure changes by +1.52 and −1.37 GPa, which is a bulk modulus of 72.4 GPa. Each 1% of volume changes a by 0.18%, b by 0.20% and c by 0.59%, and the angles too.", "The r²SCAN gap changes by +127 meV when squeezed and by −130 meV when stretched, so dE/d ln V is −6.43 eV and dE/dP is 88.9 meV per GPa.", "The least direct gap changes by +125 meV when squeezed and by −128 meV when stretched, so its dE/d ln V is −6.32 eV and its dE/dP is 87.4 meV per GPa."]}, "run_times": {"this_property": ["r²SCAN relaxation in a fixed cell, 9 runs (16 atoms, 180 k-points): from 15 s (3 steps) to 35 s (6 steps) on 16 vCPUs (AMD EPYC), summing to 3.7 min.", "r²SCAN single point with band energies, 3 runs (16 atoms, 48 k-points): from 6 s to 9 s (both of those: bands at 52 k-points) on 16 vCPUs (AMD EPYC), summing to 23 s.", "Together these used 66 vCPU-minutes."]}}